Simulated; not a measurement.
{"formula": "Si3C", "space_group": "P-4m2", "property": "Seebeck coefficient against doping and temperature", "of": {"carriers": "electrons"}, "method": {"name": "Boltzmann equation at a constant relaxation time, on HSE06's bands with spin–orbit coupling, as our own script fitted them to its levels and r²SCAN's", "program": "The DFT code and BoltzTraP2 26.3.1", "known_error": "In our tests on five undoped semimetals at 300 K, it had the wrong sign in two, and missed the measured coefficients by 8 to 79 μV/K, while it gave another, Fe₂VAl, a false gap of about 1 eV. In later tests with the DFT code on ScAs and WSi₂, whose bands overlap by over 1 eV, it had the right signs, and missed their small coefficients by up to 7 μV/K. Our only test on a doped crystal whose bands overlap by over 0.1 eV in r²SCAN was Cu₃SbSe₄, which is really a semiconductor, and there it missed measured coefficients by up to 370 μV/K."}, "notes": ["BoltzTraP2 interpolated the bands from 704 k-points that symmetry leaves distinct, and misses further points near the edges by about 2 meV.", "Each mass is that of one parabolic band with as many electrons and the same conductivity or Seebeck coefficient. Those are of the electrons alone, and count the undoped crystal's own among them.", "The values without an axis are for grains of all orientations side by side.", "While one sign of carrier conducts, the coefficient depends on how the relaxation time changes with energy, and not on its length. The second set of values has scattering in proportion to the density of states, which in doped crystals missed measurements by more, nearly always falling short, and sometimes had the wrong sign. Among undoped semimetals it had the measured sign in CoSi, NbP, NbAs, TaAs and ScAs, but on r²SCAN's bands not in Fe₂VAl.", "Doping only moves the Fermi level in the static crystal's bands, which is crude at 10²¹ per cm³. Phonon drag and polarons are left out, and whether the crystal can be so doped or so heated isn't calculated."], "caution": "Some of these results are doubtful; see the notes after them.", "values": {"net_doping_per_cm3": [1e+18, 1e+19, 1e+20, 1e+21], "seebeck_coefficient_microvolt_per_K": {"300 K": [34, 30, -5, -18], "600 K": [64, 60, 14, -34], "900 K": [82, 78, 38, -50]}, "seebeck_coefficient_with_scattering_by_density_of_states_microvolt_per_K": {"300 K": [10, 7, -33, -7], "600 K": [-18, -21, -48, -12], "900 K": [-35, -37, -52, -18]}, "seebeck_coefficient_by_axis_microvolt_per_K": {"a": {"300 K": [43, 40, 5, -18], "600 K": [79, 75, 29, -35], "900 K": [101, 98, 57, -51]}, "c": {"300 K": [-6, -10, -37, -18], "600 K": [4, 0, -37, -34], "900 K": [-1, -4, -34, -49]}}, "conductivity_over_relaxation_time_1e18_per_ohm_m_s": {"300 K": [14, 14, 13, 75], "600 K": [20, 19, 18, 74], "900 K": [27, 27, 26, 73]}, "conductivity_over_relaxation_time_by_axis_1e18_per_ohm_m_s": {"a": {"300 K": [18, 17, 15, 82], "600 K": [24, 24, 21, 81], "900 K": [33, 33, 30, 81]}, "c": {"300 K": [8.0, 8.1, 9.6, 60], "600 K": [11, 11, 12, 59], "900 K": [16, 16, 16, 58]}}, "undoped_seebeck_coefficient_microvolt_per_K": {"300 K": 34, "600 K": 65, "900 K": 82}, "undoped_seebeck_coefficient_with_scattering_by_density_of_states_microvolt_per_K": {"300 K": 11, "600 K": -18, "900 K": -35}, "undoped_seebeck_coefficient_by_axis_microvolt_per_K": {"a": {"300 K": 43, "600 K": 79, "900 K": 102}, "c": {"300 K": -6, "600 K": 5, "900 K": 0}}, "undoped_conductivity_over_relaxation_time_1e18_per_ohm_m_s": {"300 K": 14, "600 K": 20, "900 K": 28}, "undoped_conductivity_over_relaxation_time_by_axis_1e18_per_ohm_m_s": {"a": {"300 K": 18, "600 K": 24, "900 K": 33}, "c": {"300 K": 8.0, "600 K": 11, "900 K": 16}}, "undoped_carriers_of_each_sign_per_cm3": {"300 K": 5.7e+19, "600 K": 9.5e+19, "900 K": 1.4e+20}, "fermi_level_above_the_conduction_band_bottom_eV": {"300 K": [0.08, 0.09, 0.13, 0.59], "600 K": [0.09, 0.1, 0.14, 0.58], "900 K": [0.11, 0.11, 0.15, 0.57]}, "conductivity_mass_in_electron_masses": {"300 K": [0.25, 0.25, 0.31, 0.38], "600 K": [0.32, 0.32, 0.35, 0.38], "900 K": [0.35, 0.35, 0.36, 0.39]}, "seebeck_mass_in_electron_masses": {"300 K": [0.54, 0.54, 0.51, 0.59], "600 K": [0.55, 0.55, 0.56, 0.57], "900 K": [0.57, 0.57, 0.57, 0.57]}, "highest_power_factor_over_relaxation_time_1e10_W_per_m_K2_s": {"300 K": 3.4, "600 K": 10, "900 K": 19}, "doping_at_that_power_factor_per_cm3": {"300 K": 3e+20, "600 K": 5e+20, "900 K": 8e+20}, "seebeck_coefficient_at_that_power_factor_microvolt_per_K": {"300 K": -37, "600 K": -53, "900 K": -58}, "overlap_of_these_bands_eV": 0.15}, "structure": {"cell": {"a": 3.429, "c": 5}, "sites": [["Si", "1a", 0, 0, 0], ["Si", "2g", 0, 0.5, 0.297], ["C", "1c", 0.5, 0.5, 0.5]], "relaxed_in": "r²SCAN", "starting_structure": "an ordered model of a disordered alloy, made by putting other elements into a structure from the Materials Project or the Crystallography Open Database and relaxing it with the learned potential PET-OMat"}, "ground_state": {"method": "r²SCAN", "program": "dft", "energy_above_hull_meV_per_atom": 412, "magnetic_order": "none"}, "notes_on_the_results": {"notes": ["The bands are r²SCAN's, corrected by a fit to HSE06's own levels at 108 k-points. Near the edges the fit misses a point that is left out of it by about 26 meV, on average.", "The bands have an overlap of 0.15 eV, against an overlap of 0.35 eV in r²SCAN with spin–orbit coupling. A narrow gap or an overlap can change much with the method, and these results with it.", "Within 0.3 eV of their bottom, the conduction bands have minima at a point near k = (0, 0, 0.14) (2 valleys), at a point near k = (0.05, 0.05, 0) (4 valleys, 0.01 eV higher) and at M (one valley, 0.20 eV higher). Here k is in the reciprocal axes of the conventional cell. Near the valence band's top the fit misses one of HSE06's own levels by 53 meV. Near the conduction band's bottom the fit misses one of HSE06's own levels by 34 meV, so a valley there may be only the fit's, and the electrons' masses and coefficients may be well off. Valleys with a barrier of under 15 meV between them count as one.", "If the real crystal has a gap, even HSE06 may leave it too narrow or closed, since the structure was relaxed without one, which can move the bonds that set it.", "The undoped crystal's own electrons and holes change the coefficient by 10 μV/K or more up to 10²⁰ per cm³ at 300 K, up to 10²⁰ at 600 K and up to 10²⁰ at 900 K, and the second set's often at heavier doping and lower temperature too. Those values, of which some even have their sign reversed, hang on the overlap, and on giving electrons and holes the same relaxation time.", "The undoped values hang on the overlap, and the coefficient above all on the assumption that electrons and holes have the same relaxation time. At 600 and 900 K the two sets disagree even in its sign, so the bands alone don't settle it.", "The highest power factor is sought among the dopings of 10¹⁷ to 10²¹ per cm³ that give the coefficient the carriers' own sign, and leave the Fermi level within 0.5 eV of the overlap. At 300, 600 and 900 K its coefficient is under 100 μV/K in size, so the carriers' own conduction of heat would leave a poor thermoelectric."]}, "run_times": {"this_property": ["r²SCAN+SOC single point with band energies, 5 runs (4 atoms, 864 k-points): from 6 s (bands at 193 k-points) to 10 s (bands at 255 k-points) on 16 vCPUs (AMD EPYC), summing to 40 s.", "r²SCAN+SOC single point with band energies, 2 runs (4 atoms, 864 k-points): 12 s (bands at 20 k-points) and 15 s (bands at 45 k-points) on 4 vCPUs (AMD EPYC).", "Gaussian-process model of a hybrid's correction to the bands, 5 runs: 2 to 3 s each on 4 vCPUs, summing to 12 s.", "HSE06+SOC single point with band energies, 4 runs (4 atoms, 108 k-points, light settings): from 99 s (bands at 20 k-points) to 2.3 min (bands at 28 k-points) on 16 vCPUs (AMD EPYC), summing to 7.5 min.", "BoltzTraP2, band interpolation and Boltzmann transport (4 atoms, 10 bands, 704 irreducible k-points): 53 s on 4 vCPUs (AMD EPYC).", "BoltzTraP2, band interpolation and search for valleys (4 atoms, 10 bands, 704 irreducible k-points): 50 s on 4 vCPUs (AMD EPYC).", "Together these used 2.3 vCPU-hours."]}}